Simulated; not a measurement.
{"formula": "ScAu2", "space_group": "I4/mmm", "property": "surface energy and work function", "of": {"face": "(0 0 1)", "termination": "Au, with Sc at 1.43 Å beneath it as cut"}, "method": {"name": "r²SCAN on a slab", "program": "dft", "known_error": "In our r²SCAN tests, work functions were 0.2 eV too low on average and up to 0.7 (37 faces of 16 crystals), and five elements' mean surface energies within 21% of measurement; compounds' are untested."}, "notes": ["The surface stress is rough: in our test on one face of a metal, it went from 0.8 to 1.9 N/m with the mesh and the thickness.", "The cut breaks 31.9 Au–Au (2.93 Å) and 15.9 Sc–Au (2.95 Å) bonds per nm², for the two new faces together.", "The slab is bare and stoichiometric. A learned potential (PET-OMat) chose its cut and starting positions, from which r²SCAN relaxed it. A reconstruction may have been missed, and no other thickness was tried.", "The values leave out spin–orbit coupling."], "values": {"surface_energy_J_per_m2": 1.59, "work_function_eV": 4.83, "tensile_surface_stress_averaged_over_directions_N_per_m": 1.9, "outer_atoms_move_out_from_slab_middle_A": {"Au": 0.0}}, "structure": {"cell": {"a": 3.542, "c": 8.757}, "sites": [["Sc", "2a", 0, 0, 0], ["Au", "4e", 0, 0, 0.3368]], "relaxed_in": "r²SCAN", "starting_structure": "a calculated one from the Materials Project", "slab": {"atoms": 12, "thickness_A": 17.5, "surface_cell": {"a": 3.54, "b": 3.54, "gamma": 90.0}}}, "ground_state": {"method": "r²SCAN", "program": "dft", "energy_above_hull_meV_per_atom": 0, "magnetic_order": "none"}, "run_times": {"this_property": ["The learned potential PET-OMat, first guess at the structure, which DFT may not use (3 atoms): 12 s on 4 vCPUs (AMD EPYC).", "The learned potential PET-OMat, screening and relaxations of candidate slabs, 3 runs (at most 112 atoms): from 31 s (1 face) to 71 s (12 faces) on 16 vCPUs (AMD EPYC), summing to 2.3 min.", "r²SCAN relaxation in a fixed cell, 5 runs (cell with vacuum): from 10 s (12 atoms, 121 k-points, 4 steps) to 2.4 min (30 atoms, 48 k-points, 6 steps) on 16 vCPUs (AMD EPYC), summing to 3.8 min.", "r²SCAN single point, 5 runs: from 17 s (18 atoms, 121 k-points, cell with vacuum) to 1.9 min (30 atoms, 88 k-points, cell with vacuum) on 16 vCPUs (AMD EPYC), summing to 3.8 min.", "r²SCAN single point, 4 runs: from 20 s (3 atoms, 3,146 k-points) to 32 s (3 atoms, 5,120 k-points) on 4 vCPUs (AMD EPYC), summing to 1.8 min.", "Together these used 2.8 vCPU-hours.", "These runs were for 5 cuts of its faces together."]}}